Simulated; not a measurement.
{"formula": "WN2", "space_group": "Fd-3m", "property": "point defect", "of": {"defect": "V on W's site"}, "method": {"name": "HSE06 supercell at one k-point, with the atoms held where r²SCAN left them after a search in PBEsol, and corrected for its size", "program": "VASP 6.6.1, with our DFT code for the band gap and the permittivities, our DFT code for the step to the valence-band top, and pydefect 0.10.1 for the correction", "known_error": "Twelve levels of V to Ni in five semiconductors, none an oxide or halide, lay 0.2 eV too near the valence band on average and up to 0.75. Any check of this hybrid's levels against measurement, here or in the notes, used r²SCAN's step from the supercell's highest filled level to the valence-band top. None was repeated with the hybrid's own step, which is used here. That step is calculated in our DFT code, and is taken to be the same in VASP."}, "notes": ["Charges from +1 to −1 were calculated, in a supercell of 48 atoms whose images lie 12.0 Å apart. There, at one mean-value k-point, away from Γ, VASP relaxed twelve defect structures with PBEsol, and then, with r²SCAN, the best at each charge that the defect held. A relaxation stops, often at its first step in the second functional, once it is predicted to gain under 4 meV more in the first or 8 meV in the second, and that gain is counted. One that runs out of steps may have up to 50 meV left. The size correction (after Kumagai and Oba) uses a static permittivity of 24.", "Where V has a partly filled d or f shell, its levels are less sure, since its structures and spins come from semilocal functionals, and a hybrid too can misplace such a shell.", "Only the nearest neighbours are listed, so longer bonds may be left out."], "caution": "Some of these results are doubtful; see the notes after them.", "structure": {"origin_choice": 2, "cell": {"a": 8.504}, "sites": [["W", "8a", 0.125, 0.125, 0.125], ["N", "16c", 0, 0, 0]], "relaxed_in": "r²SCAN", "starting_structure": "a calculated one from the Materials Project"}, "values": {"host_band_gap_eV": 1.38, "stable_charges": [0, -1], "further_charges_may_be_stable": true, "transition_levels": [{"charges": "0/-1", "above_valence_band_eV": 0.42, "below_conduction_band_eV": 0.95}]}, "ground_state": {"method": "r²SCAN", "program": "our DFT code", "energy_above_hull_meV_per_atom": 166, "magnetic_order": "none"}, "notes_on_the_results": {"notes": ["VASP then ran HSE06 on four of the defect's structures and on the perfect cell, with the atoms held. Those are the states that were stable in r²SCAN or might become so, with any other spin that lay lowest in PBEsol but that neither of the two could hold, and the hybrid hasn't tested any other charge. The valence-band top is the perfect cell's highest level, moved by HSE06's own step from its k-point to the true top, and the gap of 1.4 eV is HSE06's by our DFT code. These values leave out spin–orbit coupling, which narrows the ground state's gap by 0.05 eV. The step from the perfect cell's highest filled level to the valence-band top is 0.23 eV, by two HSE06 runs in our DFT code on r²SCAN's structures: the perfect supercell at its one k-point, and the crystal's own cell on a k-mesh. Having only one k-point shifts that level, usually downwards through the exact exchange, and counting the step from it cancels that error.", "A charge of +1 isn't counted, since its last carriers may belong to the host, and stay near the defect only in so small a cell. But it may be a real state of the defect.", "As the Fermi level rises through the gap, the defect's charge seems to go from +1 to 0, then −1. (+1/0) isn't settled, and came out 0.01 eV above the valence-band top and 1.37 eV below the conduction-band bottom. (0/−1) lies 0.42 eV above the valence-band top and 0.95 eV below the conduction-band bottom.", "Counting from the valence-band top, the study from r²SCAN's energies, in the same gap, has (0/−1) at 0.57 eV.", "At a charge of −1, it has 4 N at 1.80 Å, where W had 4 N at 1.84 Å. At a charge of 0, with one unpaired electron and 67% of the atoms' spin on four N and one V, it has 4 N at 1.79 Å, where W had 4 N at 1.84 Å. At a charge of +1, with two unpaired electrons and 51% of the atoms' spin on six N and one V, it has 4 N at 1.79 Å, where W had 4 N at 1.84 Å.", "At a charge of 0, HSE06 leaves a force of 0.8 eV/Å, net of any in the perfect cell, on an atom, so that state might gain up to some tenths of an eV by relaxing.", "The remaining notes are on the crystal's structure and ground state.", "The crystal's relaxation moved far from the starting structure.", "The crystal's relaxation began in space group I-42d with 6 atoms in the primitive cell, and ended within 0.03 Å of the higher symmetry of space group Fd-3m.", "Another structure of this formula, one from the Materials Project in space group P6_3/mmc, lies 59 meV per atom below the crystal.", "At its size, the gap in r²SCAN is typically 20 to 40% too narrow, by our tests, and can be under half the real one."]}, "run_times": {"this_property": ["Our DFT code, r²SCAN single point (6 atoms, 6×6×6 k-mesh): 8 s on 4 vCPUs (AMD EPYC).", "Our DFT code, HSE06 single point with band energies (6 atoms, 5×5×5 k-mesh, bands at 1 k-point): 33 s on 16 vCPUs (AMD EPYC).", "Our DFT code, HSE06 single point (6 atoms, 5×5×5 k-mesh): 28 s on 16 vCPUs (AMD EPYC).", "Our DFT code, r²SCAN single point with band energies (6 atoms, 5×5×5 k-mesh, bands at 4 k-points): 5 s on 4 vCPUs (AMD EPYC).", "Our DFT code, r²SCAN DFPT Γ-point phonons, permittivity and Born charges with their ground state (6 atoms, 5×5×5 k-mesh, 8×8×8 k-mesh for the density and further k-points of its own for the field's response): 36 s on 16 vCPUs (AMD EPYC).", "pydefect, finite-size charge corrections, 16 runs: 2 to 3 s each on 4 vCPUs, summing to 36 s.", "Our DFT code, HSE06 single point of the perfect supercell for the step to the valence-band top (48 atoms, 1 k-point): 36 s on 16 vCPUs (Intel Xeon).", "Our DFT code, HSE06 single point with band edges for the step to the valence-band top (6 atoms, 150 k-points): 37 s on 16 vCPUs (Intel Xeon).", "Its runs, timed or not, include those on the perfect crystal, and the semilocal search for the defect's structures."]}}